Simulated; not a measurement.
{"formula": "LaAl11", "space_group": "I4_1/amd", "property": "electric field gradients and quadrupole couplings", "method": {"name": "r²SCAN", "program": "dft", "known_error": "In our tests on 74 crystals, 83 quadrupole couplings of various elements lay typically 10% from the measured ones, and within 25% four times in five, though small ones can be far off."}, "caution": "Some of these results are doubtful; see the notes after them.", "values": {"sites": null}, "structure": {"origin_choice": 2, "cell": {"a": 10.958, "c": 7.231}, "sites": [["La", "4a", 0, 0.75, 0.125], ["Al", "4b", 0, 0.25, 0.375], ["Al", "8d", 0, 0, 0.5], ["Al", "32i", 0.1228, 0.0432, 0.181]], "relaxed_in": "r²SCAN", "starting_structure": "a calculated one from the Alexandria database"}, "ground_state": {"method": "r²SCAN", "program": "dft", "energy_above_hull_meV_per_atom": 36, "magnetic_order": "none"}, "notes_on_the_results": {"notes": ["The gradients are for atoms at rest. Vzz is the tensor's principal value of largest size, in 10²¹ V/m², and η its asymmetry. C_Q is the size of eQVzz/h, for ²⁷Al, which has spin 5/2 and Q = +146.6 mb (Stone, IAEA, INDC(NDS)-0833, 2021). A site's number counts its element's sites in the structure's order. None is given as a value, since a gradient at Al didn't settle.", "The gradient at Al1 didn't settle, since its Vzz of about −0.20 changes by 0.06 on a coarser mesh of k-points.", "At Al2, Vzz = +0.91 at 58° to its shortest bond (to Al) and η = 0.35, so ²⁷Al has C_Q = 3.24 MHz and its highest NQR line at 0.949 MHz.", "At Al3, Vzz = +0.66 at 72° to its shortest bond (to Al) and η = 0.87, so ²⁷Al has C_Q = 2.33 MHz and its highest NQR line at 0.630 MHz.", "By Löwdin's projections, Al2's p orbital along the axis of Vzz holds 0.72 electrons, and the two across it 0.72 each on average; Al3's p orbital along the axis of Vzz holds 0.68 electrons, and the two across it 0.71 each on average. These counts move charge from anions to cations, so they compare only between sites with like neighbours, and to about 0.03 electron. In our tests an imbalance of under 0.2 electron followed the gradient poorly.", "Vzz at other sites: La +1.57.", "At another element's site that isn't called unsure, a coarser mesh of k-points may change the gradient by up to a quarter, or by 0.04 × 10²¹ V/m² where it is small."]}, "run_times": {"this_property": ["r²SCAN single point with electric field gradients, 2 runs (24 atoms): 9 s (256 k-points) and 10 s (500 k-points) on 16 vCPUs (AMD EPYC).", "r²SCAN single point (24 atoms, 256 k-points): 14 s on 16 vCPUs (AMD EPYC).", "Together these used 8.8 vCPU-minutes."]}}